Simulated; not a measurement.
{"formula": "Cs3Ag3Ta2S8", "space_group": "C2", "property": "relaxed structure and formation energy", "method": {"name": "r²SCAN+rVV10", "program": "dft"}, "notes": ["A learned potential took the relaxation's first steps, and DFT finished it. No distortion of lower symmetry was looked for, except any that an order of spins or orbitals brings, so the crystal may be unstable against one.", "The values with spin–orbit coupling rest on a further run, with no atom moved. All the others leave it out.", "The hull is built from a list of measured and predicted phases of these elements, in the same method. Most of those were relaxed by a learned potential and then loosely by DFT, which in a few left the potential's cell as it was.", "In our tests the cohesive energies of 22 transition metals missed by 0.4 eV per atom on average, and a compound carries its elements' errors in proportion.", "A label such as Cs1 counts that element's sites, in the structure's order.", "The formation energy is relative to bcc Cs, fcc Ag, bcc Ta and orthorhombic S₈.", "Our list of phases has no other structure of this formula, so none was compared.", "r²SCAN+rVV10 puts Cu's and Ag's filled d levels too high, so such a compound's gap is typically 0.6 to 1.1 eV too narrow, and can close."], "structure": {"cell": {"a": 21.085, "b": 5.956, "c": 7.547, "beta": 95.81}, "sites": [["Cs", "2a", 0, 0, 0], ["Cs", "4c", 0.1768, 0.5526, 0.1881], ["Ag", "2b", 0, 0.2816, 0.5], ["Ag", "4c", 0.1308, 0.7861, 0.6695], ["Ta", "4c", 0.1322, 0.2847, 0.6882], ["S", "4c", 0.0488, 0.5021, 0.7714], ["S", "4c", 0.1016, 0.0806, 0.4313], ["S", "4c", 0.1632, 0.0572, 0.9238], ["S", "4c", 0.2175, 0.4996, 0.6418]], "relaxed_in": "r²SCAN+rVV10", "before_relaxation": {"source": "a guess, made by putting other elements into another crystal's structure, and relaxing or resizing it with learned potentials", "space_group": "C2", "cell": {"a": 22.168, "b": 5.98, "c": 7.699, "beta": 97.04}, "sites": [["Cs", "2a", 0, 0, 0], ["Cs", "4c", 0.192, 0.5244, 0.1997], ["Ag", "2b", 0, 0.2832, 0.5], ["Ag", "4c", 0.1255, 0.7843, 0.6733], ["Ta", "4c", 0.1275, 0.2833, 0.6945], ["S", "4c", 0.0484, 0.4999, 0.7703], ["S", "4c", 0.0985, 0.0826, 0.4403], ["S", "4c", 0.1559, 0.0537, 0.9267], ["S", "4c", 0.2094, 0.4976, 0.6555]]}}, "values": {"formation_energy_eV_per_atom": -1.088, "energy_above_hull_meV_per_atom": 0, "cohesive_energy_eV_per_atom": 4.41, "band_gap_eV": 2.47, "gap_is_direct": false, "least_direct_gap_eV": 2.62, "density_g_per_cm3": 4.72, "volume_Å3_per_atom": 29.47, "magnetic_order": "none", "formation_energy_with_spin_orbit_eV_per_atom": -1.086, "band_gap_with_spin_orbit_eV": 2.45, "least_direct_gap_with_spin_orbit_eV": 2.58, "dimensions_of_bonding": 3, "is_polar": true, "nearest_neighbours_Å": {"Ta–S": 2.26, "Ag–S": 2.52, "Cs–S": 3.46}, "neighbours": {"Cs1": "8 S at 3.56 to 3.74 Å [CsS₈ cube]", "Cs2": "9 S at 3.46 to 4.11 Å, 2 Ag at 4.10 and 4.17 Å and 1 Ta at 4.12 Å [1 more S at 4.31 Å]", "Ag1 and Ag2": "4 S at 2.52 to 2.59 Å and 2 Ta at 2.97 to 3.00 Å [AgS₄, with angles of 95 to 124°]", "Ta": "4 S (1 at 2.26, 1 at 2.28 and 2 at 2.32 Å) and 3 Ag (1 at 2.97, 1 at 2.99 and 1 at 3.00 Å) [TaS₄ tetrahedron]", "S1 and S2": "1 Ta at 2.32 Å, 2 Ag at 2.54 to 2.59 Å and 3 Cs at 3.63 to 4.04 Å", "S3": "1 Ta at 2.28 Å, 1 Ag at 2.55 Å (Ta–S–Ag 76°) and 4 Cs (3 at 3.56 and 1 at 3.60 Å)", "S4": "1 Ta at 2.26 Å, 1 Ag at 2.52 Å (Ta–S–Ag 77°) and 3 Cs (1 at 3.46, 1 at 3.62 and 1 at 4.11 Å)"}, "lowest_mixture_of_other_formulas": [{"formula": "CsAg2TaS4", "space_group": "Ama2", "share_of_atoms": 0.5, "formation_energy_eV_per_atom": -0.909, "structure_is_by_analogy": true}, {"formula": "Cs2AgTaS4", "space_group": "Fddd", "share_of_atoms": 0.5, "formation_energy_eV_per_atom": -1.255, "structure_is_from": "the Materials Project"}], "energy_above_that_mixture_meV_per_atom": -6}, "notes_on_the_results": {"notes": ["Through its 4 S, Ag1 shares edges with 2 Ta, and corners with 4 Ag (Ag–S–Ag 109°). Through its 4 S, Ag2 shares edges with 2 Ta, and corners with 2 Ag (Ag–S–Ag 109°). Through its 4 S, Ta shares edges with 3 Ag. That count leaves out Cs.", "No moments survive from a start with parallel spins.", "The band gap is indirect, from the zone-boundary point k = (0.5, 0.5, 0) to the zone-boundary point k = (0, 0, 0.5). The least direct gap lies at the zone-boundary point k = (0.5, 0.5, 0). Here k is in the reciprocal axes of the conventional cell."], "on_the_method": {"known_error": "On compounds with a large volume per atom in our tests, it missed measured formation enthalpies by 0.06 eV per atom and volumes by 1.7% on average. Its competing phases and elements may have used any of our builds. Put on one zero, their energies agreed within 0.13 meV per atom in nine of ten, but about one magnetic run in fifty ended in another state."}}, "run_times": {"relaxation_and_ground_state": ["The learned potential PET-MAD, first guess at the structure, which DFT may not use (16 atoms): 13 s on 4 vCPUs (Intel Xeon).", "r²SCAN+rVV10 single point, 2 runs (16 atoms): 8 s (25 k-points, spin-polarised) and 12 s (100 k-points) on 16 vCPUs (AMD EPYC).", "r²SCAN+rVV10 single point (16 atoms, 15 k-points): 23 s on 4 vCPUs (Intel Xeon).", "r²SCAN+rVV10 relaxation (16 atoms, 25 k-points, 6 steps): 13 s on 16 vCPUs (AMD EPYC).", "r²SCAN+rVV10 single point with band energies, 2 runs (16 atoms, 25 k-points): 17 s (bands at 22 k-points) and 18 s (bands at 56 k-points) on 16 vCPUs.", "r²SCAN+rVV10+SOC single point with band energies (16 atoms, 15 k-points, bands at 12 k-points): 36 s on 16 vCPUs (Intel Xeon).", "Together these used 30 vCPU-minutes."]}}